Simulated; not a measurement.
{"material": "amorphous SiO₂/largely crystalline HfO₂ with an oxide layer of 50% B and 50% Dy", "family": "dipole layers between amorphous silica and largely crystalline hafnia", "design": {"dopant": "B", "codopant": "Dy", "share": 50}, "added_cations_1e14_per_cm2": {"B": 3.63, "Dy": 3.63}, "method": "Learned potentials made this structure. NEP89 quenched the two films, and PET-MAD relaxed them, and then, with every mass set to 25 u, melted the middle of the stack at 5000 K, held it at 3200 K for 4.5 ps, cooled it to 1400 K in 9 ps and then to 100 K, and relaxed it. r²SCAN in our DFT code at 500 eV (PAW, Γ point, dipole correction) then relaxed it for up to 12 steps, towards 0.12 eV/Å. Atoms tagged 0 stayed where the potentials put them, and those tagged 2 moved as one body. The undoped stacks' and crystalline oxides' values were calculated beforehand in our DFT code, with the same PAW files. A threshold shift is the vacuum step of a blank, which is the same stack with a layer of HfO₂, less this stack's. The learned potential is poor for open 4f shells, so it melted Y in place of Dy, and only the DFT relaxation tells the two apart. There Dy is trivalent, with its 4f electrons held in the core, so their levels are left out of the gap.", "check_against_measurements": "This method missed its check: for six elements, differences between mean shifts were 0.32 V off, where 0.25 was allowed and predicting no change gives 0.44. That supports a large change's direction, and not its size. The other quantities are unchecked. No measured shift was compared for B. Measured with Dy alone, in other stacks: about −0.25 V from a 1 nm cap, of which an unknown share reached the interface (Van Elshocht et al., Journal of Vacuum Science and Technology B 27, 209, 2009).", "limits": "There is no silicon channel, gate metal or fixed charge, and the layer was put at the interface by hand. The potentials have no explicit long-range electrostatics. PET-MAD's energies favour large dipoles more than r²SCAN's do, so it probably exaggerates differences between layers. The slab's free faces can set its gap. The melt's height is fixed by an assumed volume for each oxide, which the added thickness mostly repeats.", "note": "This is one small glass. Its step scatters from glass to glass by 0.6 to 1.2 V, depending on the layer, so only the mean of many is a prediction. A state's shares are as our DFT code divides it among the atoms, and another division would give other shares.", "caution": "Some of these results are doubtful; see the notes after them.", "zero_of_the_shifts": "The blank only adds HfO₂ to HfO₂, which should shift nothing, yet its vacuum step lies 0.26 ± 0.05 V from that of the stack with no layer, for an unknown cause. So the zero of these shifts is unsure by about that much, and those from the blank were mostly more negative than the measured ones.", "threshold_shift_of_all_cells_V": {"mean": -0.361, "standard_error": 0.077, "cells": 128, "mean_from_the_stack_with_no_layer": -0.097}, "r2SCAN": {"vacuum_step_hafnia_less_silica_eV": -1.072, "slab_gap_eV": 4.347, "highest_filled_state_shares": {"O": 0.94, "Si": 0.01, "Hf": 0.04, "Dy": 0.01, "B": 0.0}, "lowest_empty_state_shares": {"O": 0.39, "Si": 0.0, "Hf": 0.61, "Dy": 0.0, "B": 0.0}, "threshold_shift_V": 0.065, "largest_force_left_eV_per_angstrom": 0.299, "dopants": {"B": {"effective_coordination_number": 2.94, "oxygen_bond_angstrom": 1.368, "share_of_its_oxygens_on_Si": 0.42, "share_of_its_oxygens_on_Hf": 0.33}, "Dy": {"effective_coordination_number": 5.73, "oxygen_bond_angstrom": 2.295, "share_of_its_oxygens_on_Si": 0.38, "share_of_its_oxygens_on_Hf": 0.57}}, "Si_O_Si_bridges": 42, "oxygens_on_one_Si": 12, "O_O_bonds": 0}, "structure_from_the_learned_potentials": {"cell_angstrom": [10.5, 10.5, 29.0], "elements": "O Si O Si O O O O O O Si O Si O O O O Si O Si O O O Si O O Si O O O O Si Si Si O O Si O Si O O O O O O O Si Si Si O Si O Si Si O Si O O O O Si O Si Si O O O O O O Si O O Hf O O Hf Hf Hf Hf O Hf O O Hf O Hf Hf Hf Hf O Hf O O O Hf O O Hf Hf O O O O O O O O O O O Hf Hf O O O O O Hf O Hf Hf O Hf Hf O O O Hf O O O O O O O Hf O O O O O O O O Dy Dy O O O Dy O O B O O O B O Dy B O B O", "tags": "01110011101001001010010001100110000011100011000111010000011110111111101121121222211212222111122112211222212212121121222121121112222112111112121111111111111111111111", "positions_angstrom": [[3.092, 1.121, 7.681], [0.357, 9.5, 10.492], [5.321, 1.199, 13.459], [5.581, 10.165, 13.041], [2.183, 6.984, 5.89], [3.866, 6.94, 7.93], [1.507, 2.212, 9.671], [10.076, 8.331, 9.705], [2.624, 0.863, 12.146], [9.058, 6.115, 8.599], [2.597, 9.774, 12.456], [5.565, 9.463, 7.522], [1.804, 0.98, 8.646], [0.38, 6.173, 10.758], [3.583, 2.873, 5.867], [0.832, 9.074, 6.528], [6.902, 3.75, 10.381], [8.568, 6.41, 7.088], [1.546, 10.167, 9.564], [7.041, 9.083, 8.084], [3.903, 4.361, 8.164], [9.332, 9.416, 14.051], [1.005, 6.893, 8.201], [4.42, 4.039, 6.65], [9.868, 6.897, 6.199], [1.972, 9.566, 13.952], [7.833, 10.302, 10.72], [9.535, 0.22, 5.52], [8.294, 2.97, 8.149], [9.076, 4.205, 13.612], [4.197, 9.397, 12.429], [8.001, 0.454, 6.053], [0.483, 0.132, 6.255], [3.167, 1.306, 6.076], [6.786, 10.088, 5.315], [8.024, 4.979, 6.466], [1.783, 5.5, 11.262], [5.992, 9.348, 14.412], [7.122, 6.761, 16.031], [7.524, 7.674, 7.33], [7.779, 2.079, 5.874], [0.487, 0.898, 7.702], [7.261, 9.144, 9.687], [2.164, 2.399, 13.925], [7.997, 10.326, 7.582], [5.934, 3.531, 6.856], [3.774, 6.914, 6.286], [8.052, 2.774, 9.761], [0.528, 2.727, 10.864], [1.403, 8.985, 11.655], [7.532, 3.424, 6.798], [5.368, 5.803, 9.904], [3.947, 5.738, 9.037], [5.308, 9.598, 5.925], [4.627, 8.132, 5.574], [0.841, 7.464, 6.677], [4.285, 0.281, 5.508], [7.553, 1.278, 10.105], [6.892, 10.085, 12.037], [9.524, 3.038, 10.413], [8.157, 5.498, 13.489], [4.343, 5.45, 5.822], [10.36, 6.798, 9.346], [6.066, 4.936, 11.127], [7.147, 5.603, 12.173], [0.239, 7.64, 15.637], [1.352, 3.981, 11.446], [2.754, 5.83, 10.053], [9.486, 10.305, 10.955], [1.712, 0.873, 5.443], [9.485, 7.964, 14.639], [7.219, 5.652, 14.856], [3.654, 3.033, 21.678], [4.902, 9.233, 16.306], [2.536, 2.933, 18.007], [8.855, 8.279, 23.633], [0.752, 8.424, 17.412], [10.152, 3.028, 23.261], [2.24, 8.281, 22.16], [4.904, 3.029, 23.263], [6.375, 10.029, 21.871], [6.335, 1.619, 17.998], [5.577, 3.37, 19.349], [8.904, 6.528, 21.675], [8.611, 10.002, 19.44], [8.855, 1.281, 23.633], [10.152, 6.528, 23.261], [10.153, 10.028, 23.262], [7.489, 1.278, 22.157], [1.347, 4.814, 18.088], [2.626, 8.213, 20.104], [3.715, 2.873, 19.595], [4.674, 1.036, 19.044], [8.904, 10.027, 21.676], [3.606, 8.281, 23.636], [5.996, 4.714, 17.986], [3.074, 8.348, 15.665], [3.605, 4.785, 23.637], [2.239, 4.782, 22.161], [3.706, 6.606, 19.322], [4.016, 5.294, 17.579], [0.796, 4.779, 23.683], [3.605, 1.282, 23.636], [8.855, 4.78, 23.634], [1.127, 6.53, 21.872], [8.163, 7.981, 15.757], [8.906, 3.029, 21.675], [6.048, 8.278, 23.681], [1.916, 10.016, 18.121], [6.377, 3.028, 21.872], [9.784, 8.445, 18.707], [4.903, 10.028, 23.262], [1.124, 1.453, 18.301], [7.645, 8.29, 20.053], [6.048, 1.278, 23.684], [5.785, 0.566, 16.328], [1.126, 3.029, 21.874], [1.126, 10.031, 21.873], [7.49, 4.778, 22.158], [10.007, 0.997, 19.391], [2.239, 1.28, 22.161], [8.592, 6.579, 19.369], [10.286, 5.868, 18.742], [7.489, 8.279, 22.158], [3.434, 9.952, 19.496], [7.754, 3.094, 17.904], [7.53, 1.322, 19.993], [3.654, 10.03, 21.677], [4.903, 6.528, 23.261], [6.376, 6.528, 21.87], [3.655, 6.532, 21.677], [7.663, 10.472, 17.773], [1.329, 4.74, 16.08], [0.797, 8.279, 23.685], [5.444, 3.104, 16.73], [2.357, 1.282, 20.046], [8.854, 2.923, 19.53], [2.639, 4.835, 19.889], [0.112, 3.285, 18.641], [0.797, 1.278, 23.685], [2.08, 6.876, 17.8], [6.048, 4.778, 23.683], [7.942, 4.762, 19.994], [4.504, 8.8, 18.253], [3.98, 4.601, 14.289], [7.932, 10.323, 15.425], [0.21, 3.295, 14.665], [5.572, 6.177, 19.351], [9.369, 1.514, 15.235], [10.208, 10.197, 16.598], [4.308, 2.197, 15.03], [5.589, 7.261, 16.157], [2.683, 5.737, 12.639], [2.743, 9.544, 15.045], [7.564, 6.106, 17.486], [0.514, 1.879, 12.285], [3.424, 0.096, 15.564], [1.804, 1.72, 12.826], [0.911, 1.719, 16.293], [3.127, 6.07, 15.755], [10.336, 0.91, 15.997], [9.16, 6.797, 13.563], [3.834, 4.933, 12.981], [4.748, 4.523, 12.031]]}, "structure_after_r2SCAN": {"cell_angstrom": [10.5, 10.5, 29.0], "elements": "O Si O Si O O O O O O Si O Si O O O O Si O Si O O O Si O O Si O O O O Si Si Si O O Si O Si O O O O O O O Si Si Si O Si O Si Si O Si O O O O Si O Si Si O O O O O O Si O O Hf O O Hf Hf Hf Hf O Hf O O Hf O Hf Hf Hf Hf O Hf O O O Hf O O Hf Hf O O O O O O O O O O O Hf Hf O O O O O Hf O Hf Hf O Hf Hf O O O Hf O O O O O O O Hf O O O O O O O O Dy Dy O O O Dy O O B O O O B O Dy B O B O", "tags": "01110011101001001010010001100110000011100011000111010000011110111111101121121222211212222111122112211222212212121121222121121112222112111112121111111111111111111111", "positions_angstrom": [[3.092, 1.121, 7.681], [0.355, 9.466, 10.443], [5.117, 1.01, 13.11], [5.502, 9.996, 12.803], [2.183, 6.984, 5.89], [3.866, 6.94, 7.93], [1.494, 2.249, 9.624], [10.044, 8.347, 9.618], [2.553, 0.691, 11.924], [9.058, 6.115, 8.599], [2.63, 9.613, 12.281], [5.565, 9.463, 7.522], [1.804, 0.98, 8.646], [0.359, 6.191, 10.734], [3.583, 2.873, 5.867], [0.832, 9.074, 6.528], [6.81, 3.685, 10.294], [8.568, 6.41, 7.088], [1.55, 10.164, 9.55], [7.041, 9.083, 8.084], [3.903, 4.361, 8.164], [9.336, 9.055, 13.579], [1.005, 6.893, 8.201], [4.42, 4.039, 6.65], [9.868, 6.897, 6.199], [2.166, 9.466, 13.824], [7.87, 10.274, 10.69], [9.535, 0.22, 5.52], [8.294, 2.97, 8.149], [8.876, 3.862, 13.284], [4.202, 9.206, 12.076], [8.001, 0.454, 6.053], [0.483, 0.132, 6.255], [3.167, 1.306, 6.076], [6.786, 10.088, 5.315], [8.024, 4.979, 6.466], [1.741, 5.496, 11.239], [5.872, 9.15, 14.161], [7.283, 6.59, 15.807], [7.524, 7.674, 7.33], [7.779, 2.079, 5.874], [0.487, 0.898, 7.702], [7.266, 9.124, 9.676], [2.133, 2.19, 13.766], [7.997, 10.326, 7.582], [5.934, 3.531, 6.856], [3.774, 6.914, 6.286], [8.017, 2.749, 9.742], [0.487, 2.737, 10.801], [1.383, 8.825, 11.558], [7.532, 3.424, 6.798], [5.368, 5.829, 9.853], [3.947, 5.738, 9.037], [5.308, 9.598, 5.925], [4.627, 8.132, 5.574], [0.841, 7.464, 6.677], [4.285, 0.281, 5.508], [7.553, 1.246, 10.093], [6.975, 10.012, 12.028], [9.483, 3.06, 10.381], [8.155, 5.27, 13.252], [4.343, 5.45, 5.822], [10.346, 6.807, 9.324], [6.023, 4.903, 11.033], [7.136, 5.584, 11.999], [0.513, 7.475, 15.156], [1.273, 3.985, 11.465], [2.741, 5.775, 10.045], [9.513, 10.304, 10.902], [1.712, 0.873, 5.443], [9.654, 7.673, 14.261], [7.247, 5.517, 14.61], [3.357, 2.77, 21.292], [5.095, 9.145, 16.249], [2.292, 2.718, 17.623], [8.558, 8.017, 23.247], [0.483, 8.238, 17.097], [9.854, 2.765, 22.875], [1.943, 8.018, 21.774], [4.606, 2.766, 22.877], [6.078, 9.766, 21.485], [6.091, 1.497, 17.572], [5.317, 3.189, 18.893], [8.607, 6.265, 21.289], [8.206, 9.696, 19.01], [8.557, 1.018, 23.247], [9.854, 6.265, 22.875], [9.856, 9.765, 22.876], [7.191, 1.016, 21.771], [1.094, 4.573, 17.77], [2.28, 7.987, 19.718], [3.478, 2.653, 19.202], [4.387, 0.786, 18.546], [8.606, 9.765, 21.29], [3.308, 8.019, 23.25], [5.71, 4.641, 17.564], [3.348, 8.141, 15.402], [3.308, 4.522, 23.251], [1.942, 4.519, 21.775], [3.474, 6.471, 18.872], [3.816, 5.326, 17.078], [0.498, 4.516, 23.297], [3.308, 1.019, 23.25], [8.558, 4.517, 23.248], [0.829, 6.268, 21.486], [8.471, 7.664, 15.504], [8.608, 2.766, 21.289], [5.751, 8.015, 23.295], [1.622, 9.766, 17.764], [6.08, 2.765, 21.486], [9.474, 8.178, 18.339], [4.606, 9.765, 22.876], [0.865, 1.233, 17.969], [7.348, 8.004, 19.698], [5.75, 1.016, 23.298], [5.839, 0.609, 15.793], [0.829, 2.766, 21.488], [0.829, 9.768, 21.487], [7.192, 4.516, 21.772], [9.658, 0.683, 18.876], [1.941, 1.017, 21.776], [8.396, 6.29, 19.106], [10.11, 5.591, 18.596], [7.191, 8.016, 21.772], [3.156, 9.71, 19.143], [7.637, 2.762, 17.472], [7.226, 1.043, 19.562], [3.357, 9.767, 21.292], [4.605, 6.265, 22.875], [6.078, 6.265, 21.485], [3.358, 6.269, 21.291], [7.017, 9.838, 17.394], [0.955, 4.514, 15.749], [0.5, 8.016, 23.299], [5.201, 3.001, 16.418], [2.091, 1.049, 19.665], [8.599, 2.644, 19.154], [2.436, 4.594, 19.465], [-0.103, 3.029, 18.372], [0.5, 1.015, 23.299], [1.738, 6.653, 17.43], [5.75, 4.515, 23.297], [7.666, 4.468, 19.628], [4.255, 8.466, 18.047], [3.853, 4.46, 14.169], [7.873, 9.981, 14.89], [0.057, 3.01, 14.322], [5.314, 5.934, 19.023], [9.198, 1.22, 14.764], [9.884, 9.921, 16.2], [4.219, 2.005, 14.752], [5.893, 7.3, 16.052], [2.639, 5.75, 12.616], [2.927, 9.362, 14.938], [7.534, 5.778, 17.212], [0.487, 1.797, 12.152], [3.456, -0.073, 15.596], [1.788, 1.544, 12.652], [0.651, 1.435, 15.971], [2.597, 6.014, 15.305], [10.097, 0.64, 15.616], [9.352, 6.397, 13.318], [3.79, 4.868, 12.9], [4.7, 4.507, 11.933]]}, "notes_on_the_results": {"known_limit": "Where our DFT code holds a lanthanide's 4f shell in the core, it uses pslibrary's PAW files with an added f projector. That projector was set by agreement with VASP, so a repeat in VASP isn't wholly independent. "}, "run_times": ["melt and quench of 2 cells with the learned potential PET-MAD, 64 runs (164 atoms): 2,063 to 5,415 s each on 4 vCPUs (AMD EPYC, Intel Xeon).", "r²SCAN relaxation in our DFT code, 128 runs (164 atoms): 121 to 945 s each on 16 vCPUs (AMD EPYC, Intel Xeon).", "HSE06 single point in our DFT code, 4 runs (164 atoms): 488 to 1,310 s each on 16 vCPUs (AMD EPYC, Intel Xeon)."]}